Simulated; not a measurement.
{"pair": "Mg–Rb", "atomic_numbers": [12, 37], "series": ["Short-range repulsion between Mg and another atom", "Short-range repulsion between Rb and another atom"], "about": "The energy of two neutral atoms as they're pushed together, over that of the separate atoms in the same method. It sets how an ion scatters and slows in plasma etching, sputtering and implantation. Each value is that of the lowest electronic state found with the nuclei at rest. A real collision can be too fast to stay in that state, and can eject electrons, and in a solid the neighbours change the last few eV.", "method": "All-electron calculations in PySCF, spin-unrestricted, with scalar relativity (spin-free X2C), Gaussian nuclei, density fitting and no spin–orbit coupling. The basis is Dyall's uncontracted all-electron triple-zeta one, to which we added even-tempered diffuse functions, and d and f functions in its gaps. It has no counterpoise correction. Of the functionals, r²SCAN is the main one, and only ωB97M-V has a term for dispersion.", "search": "At each distance r²SCAN searched the spins and the numbers of filled σ, π, δ and φ orbitals, in the like double-zeta basis, with real orbitals and the symmetry C2v. It moved one electron at a time, tried the neighbouring distances' configurations and orbitals, and tried opposite spins on the two atoms. The other methods ranked up to twelve of its configurations within 2 eV of its lowest, in that basis. Its own lowest few and each of theirs were then run in the triple-zeta basis, where each method gives its lowest. They all start from r²SCAN's orbitals, so they can miss a state that it puts higher or lacks, as where Hartree–Fock would part the two spins further, or slide into another of the same symmetry. No solution's stability was tested, so one may be a saddle point, and too high. For each free atom, up to eight within 2 eV were run in every method. A d-block atom was also run from every high-spin filling of its s and d orbitals, and of their hybrids. Under about 100 eV, Hartree–Fock then made a like search of its own for the pair, and gives the lower of its two results. MP2 and CCSD(T) weren't run on that search's states.", "correlated_methods": "CCSD(T) is unrestricted MP2 in the triple-zeta basis, plus the difference between CCSD(T) and MP2 in the double-zeta one, without its highest empty orbitals. For the pair it's the lowest over the configurations that are lowest in r²SCAN, ωB97M-V or MP2. A run with an amplitude over 0.6 has broken down, and isn't counted, for the pair or for an atom. CCSD(T) also needs the same Hartree–Fock determinant in both bases. So under 100 eV it isn't given where a jump in the difference between their MP2 correlation energies suggests otherwise, as at about 0.2% of points. MP2 and CCSD(T) correlate the outer 29 of the 49 electrons, and are given only at distances where a gap still lies between those and the rest. In MP2 tests of four heavy pairs that freeze shallow shells, that raised the repulsion by up to 4% at 20 to 110 eV, and by up to 16% at a few eV.", "formulas": "ZBL, Kr–C and Molière aren't calculations of this pair. They're the general screened Coulomb formulas that simulators of sputtering and implantation use, with the last two on Firsov's screening length, as in SDTrimSP's manual (Mutzke et al., report IPP 2019-02).", "numerical_checks": "A sample of 89 pairs was searched again, about twice as widely. Atoms with open d shells are the hardest to search, and there is one such atom in 39 of those pairs, and two in 14. Of the sample's 1845 distances, the second search was over 0.05 eV lower at 5 (at worst by 0.08 eV, for Mg–La at 2.2 Å, or 4% of its energy of 2.11 eV), and the first at 4 (at worst by 0.12 eV, for Br–Zr at 2 Å, or 7.1% of its energy of -1.67 eV). At 24 test geometries of 12 pairs, a much finer grid, exact integrals on the same density, and dropping fewer nearly dependent functions each moved r²SCAN's repulsion by at most 0.004 eV, and at most 0.7%.", "lab_check": "This sort of pair hasn't been checked against measurements, which we have only for pairs of noble gases. Pairs of noble gases missed our check against 26 curves of 14 pairs, which were fitted to the scattering of fast beams between 1954 and 1974, and mostly come from one review (Leonas, Sov. Phys. Usp. 15, 266 (1973)). At the middles of those curves, from 0.4 to 78 eV, r²SCAN's closest approach is off by a mean 5.4% (the mark was 5%, the signed mean is +3.7% and the worst 13%), CCSD(T)'s by 5.4% and the ZBL formula's by 9.7%. In its changes between pairs, of a mean 0.61 Å, r²SCAN is off by 21% (the mark was a third), with the right sign in 219 of the 222 over 0.1 Å.", "free_atoms_in_r²SCAN": {"Mg": {"spin": 0, "highest_filled_level_eV": -4.82}, "Rb": {"spin": 1, "highest_filled_level_eV": -2.49}}, "energies_eV": [{"distance_Å": 0.2, "r²SCAN": 8466.1, "LDA": 8450.4, "PBE0": 8463.7, "ωB97M-V": 8467.7, "Hartree–Fock": 8478.0, "ZBL": 8285.2, "Kr–C": 8304.2, "Molière": 8040.7}, {"distance_Å": 0.25, "r²SCAN": 5298.9, "LDA": 5286.3, "PBE0": 5297.2, "ωB97M-V": 5300.4, "Hartree–Fock": 5309.8, "ZBL": 5148.2, "Kr–C": 5216.5, "Molière": 5143.2}, {"distance_Å": 0.3, "r²SCAN": 3462.8, "LDA": 3452.2, "PBE0": 3461.2, "ωB97M-V": 3463.8, "Hartree–Fock": 3471.0, "MP2": 3465.5, "CCSD(T)": 3466.1, "ZBL": 3383.1, "Kr–C": 3466.6, "Molière": 3511.3}, {"distance_Å": 0.35, "r²SCAN": 2360.8, "LDA": 2351.5, "PBE0": 2359.2, "ωB97M-V": 2361.6, "Hartree–Fock": 2367.2, "MP2": 2362.6, "CCSD(T)": 2363.0, "ZBL": 2317.2, "Kr–C": 2397.0, "Molière": 2509.7}, {"distance_Å": 0.4, "r²SCAN": 1678.2, "LDA": 1669.9, "PBE0": 1676.9, "ωB97M-V": 1679.0, "Hartree–Fock": 1684.2, "MP2": 1679.7, "CCSD(T)": 1680.1, "ZBL": 1639.4, "Kr–C": 1707.9, "Molière": 1854.0}, {"distance_Å": 0.45, "r²SCAN": 1237.6, "LDA": 1230.1, "PBE0": 1236.6, "ωB97M-V": 1238.5, "Hartree–Fock": 1244.0, "MP2": 1239.1, "CCSD(T)": 1239.6, "ZBL": 1190.5, "Kr–C": 1246.2, "Molière": 1403.3}, {"distance_Å": 0.5, "r²SCAN": 935.8, "LDA": 929.0, "PBE0": 935.1, "ωB97M-V": 936.7, "Hartree–Fock": 942.8, "MP2": 937.3, "CCSD(T)": 938.0, "ZBL": 883.3, "Kr–C": 927.4, "Molière": 1081.5}, {"distance_Å": 0.6, "r²SCAN": 542.0, "LDA": 537.4, "PBE0": 541.6, "ωB97M-V": 543.0, "Hartree–Fock": 546.4, "MP2": 542.6, "CCSD(T)": 543.0, "ZBL": 511.8, "Kr–C": 538.6, "Molière": 667.6}, {"distance_Å": 0.7, "r²SCAN": 321.1, "LDA": 317.8, "PBE0": 320.9, "ωB97M-V": 321.8, "Hartree–Fock": 323.9, "MP2": 321.2, "CCSD(T)": 321.3, "ZBL": 312.3, "Kr–C": 328.8, "Molière": 426.8}, {"distance_Å": 0.8, "r²SCAN": 201.8, "LDA": 199.2, "PBE0": 201.8, "ωB97M-V": 202.5, "Hartree–Fock": 204.5, "MP2": 202.1, "CCSD(T)": 202.1, "ZBL": 198.0, "Kr–C": 208.6, "Molière": 279.4}, {"distance_Å": 0.9, "r²SCAN": 134.9, "LDA": 132.7, "PBE0": 134.9, "ωB97M-V": 135.5, "Hartree–Fock": 137.5, "MP2": 135.4, "CCSD(T)": 135.3, "ZBL": 129.3, "Kr–C": 136.3, "Molière": 186.0}, {"distance_Å": 1.0, "r²SCAN": 94.45, "LDA": 92.54, "PBE0": 94.48, "ωB97M-V": 94.98, "Hartree–Fock": 96.62, "MP2": 94.77, "CCSD(T)": 94.77, "ZBL": 86.53, "Kr–C": 91.21, "Molière": 125.4}, {"distance_Å": 1.1, "r²SCAN": 67.39, "LDA": 65.74, "PBE0": 67.38, "ωB97M-V": 67.85, "Hartree–Fock": 69.47, "MP2": 67.67, "CCSD(T)": 67.68, "ZBL": 59.07, "Kr–C": 62.13, "Molière": 85.47}, {"distance_Å": 1.2, "r²SCAN": 48.29, "LDA": 46.82, "PBE0": 48.27, "ωB97M-V": 48.7, "Hartree–Fock": 50.24, "MP2": 48.53, "CCSD(T)": 48.58, "ZBL": 41.03, "Kr–C": 42.93, "Molière": 58.73}, {"distance_Å": 1.3, "r²SCAN": 34.59, "LDA": 33.32, "PBE0": 34.58, "ωB97M-V": 34.97, "Hartree–Fock": 36.35, "MP2": 34.8, "CCSD(T)": 34.87, "ZBL": 28.95, "Kr–C": 30.0, "Molière": 40.64}, {"distance_Å": 1.4, "r²SCAN": 24.84, "LDA": 23.79, "PBE0": 24.87, "ωB97M-V": 25.22, "Hartree–Fock": 26.43, "MP2": 25.07, "CCSD(T)": 25.12, "ZBL": 20.71, "Kr–C": 21.16, "Molière": 28.29}, {"distance_Å": 1.5, "r²SCAN": 17.99, "LDA": 17.15, "PBE0": 18.05, "ωB97M-V": 18.38, "Hartree–Fock": 19.42, "MP2": 18.25, "CCSD(T)": 18.29, "ZBL": 15.02, "Kr–C": 15.04, "Molière": 19.79}, {"distance_Å": 1.6, "r²SCAN": 13.22, "LDA": 12.55, "PBE0": 13.31, "ωB97M-V": 13.62, "Hartree–Fock": 14.51, "MP2": 13.52, "CCSD(T)": 13.52, "ZBL": 11.02, "Kr–C": 10.75, "Molière": 13.91}, {"distance_Å": 1.8, "r²SCAN": 7.54, "LDA": 7.118, "PBE0": 7.654, "ωB97M-V": 7.939, "Hartree–Fock": 8.61, "MP2": 7.902, "CCSD(T)": 7.867, "ZBL": 6.132, "Kr–C": 5.574, "Molière": 6.947}, {"distance_Å": 2.0, "r²SCAN": 4.625, "LDA": 4.353, "PBE0": 4.738, "ωB97M-V": 5.014, "Hartree–Fock": 5.548, "MP2": 5.022, "CCSD(T)": 4.965, "ZBL": 3.545, "Kr–C": 2.933, "Molière": 3.514}, {"distance_Å": 2.2, "r²SCAN": 2.983, "LDA": 2.798, "PBE0": 3.08, "ωB97M-V": 3.345, "Hartree–Fock": 3.793, "MP2": 3.331, "CCSD(T)": 3.323, "ZBL": 2.116, "Kr–C": 1.561, "Molière": 1.795}, {"distance_Å": 2.4, "r²SCAN": 1.972, "LDA": 1.772, "PBE0": 2.049, "ωB97M-V": 2.207, "Hartree–Fock": 2.679, "MP2": 2.21, "CCSD(T)": 2.224, "ZBL": 1.296, "Kr–C": 0.838, "Molière": 0.925}, {"distance_Å": 2.6, "r²SCAN": 1.32, "LDA": 1.032, "PBE0": 1.342, "ωB97M-V": 1.414, "Hartree–Fock": 1.874, "MP2": 1.439, "CCSD(T)": 1.447, "ZBL": 0.811, "Kr–C": 0.454, "Molière": 0.48}, {"distance_Å": 2.8, "r²SCAN": 0.797, "LDA": 0.529, "PBE0": 0.785, "ωB97M-V": 0.87, "Hartree–Fock": 1.27, "MP2": 0.905, "CCSD(T)": 0.905, "ZBL": 0.515, "Kr–C": 0.247, "Molière": 0.25}, {"distance_Å": 3.0, "r²SCAN": 0.405, "LDA": 0.197, "PBE0": 0.406, "ωB97M-V": 0.504, "Hartree–Fock": 0.841, "MP2": 0.545, "CCSD(T)": 0.534, "ZBL": 0.332, "Kr–C": 0.135, "Molière": 0.131}, {"distance_Å": 3.25, "r²SCAN": 0.097, "LDA": -0.048, "PBE0": 0.112, "ωB97M-V": 0.223, "Hartree–Fock": 0.487, "MP2": 0.268, "CCSD(T)": 0.246, "ZBL": 0.194, "Kr–C": 0.064, "Molière": 0.059}, {"distance_Å": 3.5, "r²SCAN": -0.071, "LDA": -0.17, "PBE0": -0.046, "ωB97M-V": 0.07, "Hartree–Fock": 0.274, "MP2": 0.117, "CCSD(T)": 0.088, "ZBL": 0.115, "Kr–C": 0.03, "Molière": 0.027}], "closest_approach": {"about": "The turning point of a head-on collision with that energy in the centre-of-mass frame, by interpolating each method's energies.", "values": [{"energy_eV": 1, "distance_Å": {"r²SCAN": 2.716, "LDA": 2.611, "PBE0": 2.715, "ωB97M-V": 2.745, "Hartree–Fock": 2.917, "MP2": 2.758, "CCSD(T)": 2.759, "ZBL": 2.509, "Kr–C": 2.343, "Molière": 2.376}, "formulas'_errors_in_%_of_r²SCAN's_distance": {"ZBL": -7.6, "Kr–C": -13.7, "Molière": -12.5}, "of_the_methods_but_Hartree–Fock": {"spread_in_%_of_r²SCAN's_distance": 5.5, "against_ZBL": "all stop the atoms farther apart"}}, {"energy_eV": 3, "distance_Å": {"r²SCAN": 2.197, "LDA": 2.168, "PBE0": 2.213, "ωB97M-V": 2.253, "Hartree–Fock": 2.335, "MP2": 2.251, "CCSD(T)": 2.251, "ZBL": 2.063, "Kr–C": 1.993, "Molière": 2.047}, "formulas'_errors_in_%_of_r²SCAN's_distance": {"ZBL": -6.1, "Kr–C": -9.3, "Molière": -6.9}, "of_the_methods_but_Hartree–Fock": {"spread_in_%_of_r²SCAN's_distance": 3.9, "against_ZBL": "all stop the atoms farther apart"}}, {"energy_eV": 10, "distance_Å": {"r²SCAN": 1.696, "LDA": 1.677, "PBE0": 1.7, "ωB97M-V": 1.711, "Hartree–Fock": 1.739, "MP2": 1.708, "CCSD(T)": 1.708, "ZBL": 1.632, "Kr–C": 1.622, "Molière": 1.695}, "formulas'_errors_in_%_of_r²SCAN's_distance": {"ZBL": -3.8, "Kr–C": -4.4, "Molière": -0.1}, "of_the_methods_but_Hartree–Fock": {"spread_in_%_of_r²SCAN's_distance": 2.0, "against_ZBL": "all stop the atoms farther apart"}}, {"energy_eV": 30, "distance_Å": {"r²SCAN": 1.343, "LDA": 1.331, "PBE0": 1.343, "ωB97M-V": 1.347, "Hartree–Fock": 1.36, "MP2": 1.345, "CCSD(T)": 1.346, "ZBL": 1.29, "Kr–C": 1.3, "Molière": 1.384}, "formulas'_errors_in_%_of_r²SCAN's_distance": {"ZBL": -4.0, "Kr–C": -3.2, "Molière": 3.0}, "of_the_methods_but_Hartree–Fock": {"spread_in_%_of_r²SCAN's_distance": 1.2, "against_ZBL": "all stop the atoms farther apart"}}, {"energy_eV": 100, "distance_Å": {"r²SCAN": 0.984, "LDA": 0.978, "PBE0": 0.984, "ωB97M-V": 0.985, "Hartree–Fock": 0.99, "MP2": 0.985, "CCSD(T)": 0.984, "ZBL": 0.963, "Kr–C": 0.977, "Molière": 1.059}, "formulas'_errors_in_%_of_r²SCAN's_distance": {"ZBL": -2.0, "Kr–C": -0.7, "Molière": 7.7}, "of_the_methods_but_Hartree–Fock": {"spread_in_%_of_r²SCAN's_distance": 0.7, "against_ZBL": "all stop the atoms farther apart"}}, {"energy_eV": 300, "distance_Å": {"r²SCAN": 0.714, "LDA": 0.712, "PBE0": 0.714, "ωB97M-V": 0.714, "Hartree–Fock": 0.716, "MP2": 0.714, "CCSD(T)": 0.714, "ZBL": 0.709, "Kr–C": 0.72, "Molière": 0.783}, "formulas'_errors_in_%_of_r²SCAN's_distance": {"ZBL": -0.8, "Kr–C": 0.8, "Molière": 9.7}, "of_the_methods_but_Hartree–Fock": {"spread_in_%_of_r²SCAN's_distance": 0.4, "against_ZBL": "all stop the atoms farther apart"}}, {"energy_eV": 1000, "distance_Å": {"r²SCAN": 0.4881, "LDA": 0.4868, "PBE0": 0.4879, "ωB97M-V": 0.4882, "Hartree–Fock": 0.4893, "MP2": 0.4883, "CCSD(T)": 0.4885, "ZBL": 0.4788, "Kr–C": 0.487, "Molière": 0.516}, "formulas'_errors_in_%_of_r²SCAN's_distance": {"ZBL": -1.9, "Kr–C": -0.2, "Molière": 5.6}, "of_the_methods_but_Hartree–Fock": {"spread_in_%_of_r²SCAN's_distance": 0.3, "against_ZBL": "all stop the atoms farther apart"}}, {"energy_eV": 3000, "distance_Å": {"r²SCAN": 0.3181, "LDA": 0.3177, "PBE0": 0.318, "ωB97M-V": 0.3181, "Hartree–Fock": 0.3184, "MP2": 0.3181, "CCSD(T)": 0.3181, "ZBL": 0.3154, "Kr–C": 0.319, "Molière": 0.3227}, "formulas'_errors_in_%_of_r²SCAN's_distance": {"ZBL": -0.9, "Kr–C": 0.3, "Molière": 1.4}, "of_the_methods_but_Hartree–Fock": {"spread_in_%_of_r²SCAN's_distance": 0.1, "against_ZBL": "all stop the atoms farther apart"}}]}, "momentum_transfer_cross_section": {"about": "The classical scattering integral of 1 − cos θ over the impact area, at that energy in the centre-of-mass frame, by our own quadrature. A calculated curve counts only where it's positive, so the pair's attraction is left out. The nuclear stopping is the energy that the moving atom loses to one at rest, integrated over the impact area, and so is that area times half its loss in a head-on collision. It's for the elements' mean masses, and leaves out electronic stopping.", "values": [{"energy_eV": 100, "area_Å²": {"r²SCAN": 3.74, "LDA": 3.69, "PBE0": 3.74, "ωB97M-V": 3.75, "Hartree–Fock": 3.8, "MP2": 3.74, "CCSD(T)": 3.74, "ZBL": 3.5, "Kr–C": 3.6, "Molière": 4.18}, "formulas'_errors_in_%_of_r²SCAN's_area": {"ZBL": -6.3, "Kr–C": -3.7, "Molière": 11.9}, "nuclear_stopping": {"Mg on Rb": {"energy_in_the_laboratory_eV": 128, "eV_Å²": {"r²SCAN": 165.0, "ZBL": 155.0}}, "Rb on Mg": {"energy_in_the_laboratory_eV": 452, "eV_Å²": {"r²SCAN": 582.0, "ZBL": 545.0}}}}, {"energy_eV": 300, "area_Å²": {"r²SCAN": 2.0, "LDA": 1.98, "PBE0": 2.0, "ωB97M-V": 2.0, "Hartree–Fock": 2.01, "MP2": 2.0, "CCSD(T)": 2.0, "ZBL": 1.96, "Kr–C": 2.02, "Molière": 2.4}, "formulas'_errors_in_%_of_r²SCAN's_area": {"ZBL": -1.8, "Kr–C": 1.3, "Molière": 20.2}, "nuclear_stopping": {"Mg on Rb": {"energy_in_the_laboratory_eV": 385, "eV_Å²": {"r²SCAN": 266.0, "ZBL": 261.0}}, "Rb on Mg": {"energy_in_the_laboratory_eV": 1355, "eV_Å²": {"r²SCAN": 934.0, "ZBL": 917.0}}}}, {"energy_eV": 1000, "area_Å²": {"r²SCAN": 0.972, "LDA": 0.968, "PBE0": 0.972, "ωB97M-V": 0.973, "Hartree–Fock": 0.977, "MP2": 0.973, "CCSD(T)": 0.973, "ZBL": 0.941, "Kr–C": 0.973, "Molière": 1.13}, "formulas'_errors_in_%_of_r²SCAN's_area": {"ZBL": -3.2, "Kr–C": 0.1, "Molière": 15.9}, "nuclear_stopping": {"Mg on Rb": {"energy_in_the_laboratory_eV": 1284, "eV_Å²": {"r²SCAN": 431.0, "ZBL": 417.0}}, "Rb on Mg": {"energy_in_the_laboratory_eV": 4516, "eV_Å²": {"r²SCAN": 1510.0, "ZBL": 1470.0}}}}, {"energy_eV": 3000, "area_Å²": {"r²SCAN": 0.441, "LDA": 0.44, "PBE0": 0.441, "ωB97M-V": 0.441, "Hartree–Fock": 0.442, "MP2": 0.441, "CCSD(T)": 0.442, "ZBL": 0.432, "Kr–C": 0.445, "Molière": 0.478}, "formulas'_errors_in_%_of_r²SCAN's_area": {"ZBL": -2.1, "Kr–C": 0.9, "Molière": 8.4}, "nuclear_stopping": {"Mg on Rb": {"energy_in_the_laboratory_eV": 3853, "eV_Å²": {"r²SCAN": 586.0, "ZBL": 574.0}}, "Rb on Mg": {"energy_in_the_laboratory_eV": 13549, "eV_Å²": {"r²SCAN": 2060.0, "ZBL": 2020.0}}}}]}, "electronic_states": {"about": "In r²SCAN. The screening is the energy as a share of the bare nuclei's repulsion. The spin is the excess of electrons with one spin over those with the other, or 2S. Where S² is well over S(S + 1), the determinant mixes several spin states, and its spin needn't be the true ground state's. Other methods' spins are given where their lowest configuration's differs. A dipole is positive if the second atom's end is. The next configuration's energy is over the lowest's, and is given only where one that was run lies within 1 eV. It has to differ in its numbers of σ, π, δ or φ electrons, or of doubly filled orbitals.", "values": [{"distance_Å": 0.2, "screening": 0.265, "electrons": "21 σ, 20 π, 8 δ", "spin": 1, "S²": 0.75, "highest_filled_level_eV": -4.4, "dipole_D": -0.03, "starts_tried": 7}, {"distance_Å": 0.25, "screening": 0.207, "electrons": "22 σ, 20 π, 7 δ", "spin": 1, "S²": 0.75, "highest_filled_level_eV": -4.48, "dipole_D": 2.26, "next_configuration_eV": 0.03, "starts_tried": 14}, {"distance_Å": 0.3, "screening": 0.162, "electrons": "22 σ, 20 π, 7 δ", "spin": 1, "S²": 0.75, "highest_filled_level_eV": -4.1, "dipole_D": 2.66, "next_configuration_eV": 0.85, "starts_tried": 18}, {"distance_Å": 0.35, "screening": 0.129, "electrons": "22 σ, 20 π, 7 δ", "spin": 1, "S²": 0.75, "highest_filled_level_eV": -3.46, "dipole_D": 3.05, "next_configuration_eV": 0.47, "starts_tried": 16}, {"distance_Å": 0.4, "screening": 0.105, "electrons": "22 σ, 20 π, 7 δ", "spin": 1, "S²": 0.75, "highest_filled_level_eV": -3.16, "dipole_D": 3.36, "next_configuration_eV": 0.77, "starts_tried": 14}, {"distance_Å": 0.45, "screening": 0.0871, "electrons": "22 σ, 20 π, 7 δ", "spin": 1, "S²": 0.75, "highest_filled_level_eV": -2.91, "dipole_D": 3.41, "starts_tried": 14}, {"distance_Å": 0.5, "screening": 0.0732, "electrons": "22 σ, 20 π, 7 δ", "spin": 1, "S²": 0.75, "highest_filled_level_eV": -2.48, "dipole_D": 2.96, "next_configuration_eV": 0.88, "starts_tried": 15}, {"distance_Å": 0.6, "screening": 0.0509, "electrons": "23 σ, 20 π, 6 δ", "spin": 3, "S²": 3.75, "highest_filled_level_eV": -2.76, "dipole_D": 2.11, "next_configuration_eV": 0.24, "starts_tried": 20}, {"distance_Å": 0.7, "screening": 0.0352, "electrons": "23 σ, 20 π, 6 δ", "spin": 3, "S²": 3.75, "highest_filled_level_eV": -2.39, "dipole_D": 2.08, "spin_in_other_methods": {"ωB97M-V": 1, "MP2": 1, "CCSD(T)": 1}, "next_configuration_eV": 0.06, "starts_tried": 25}, {"distance_Å": 0.8, "screening": 0.0253, "electrons": "24 σ, 20 π, 5 δ", "spin": 1, "S²": 0.76, "highest_filled_level_eV": -3.51, "dipole_D": 3.61, "spin_in_other_methods": {"Hartree–Fock": 3}, "next_configuration_eV": 0.46, "starts_tried": 15}, {"distance_Å": 0.9, "screening": 0.019, "electrons": "24 σ, 20 π, 5 δ", "spin": 1, "S²": 0.77, "highest_filled_level_eV": -2.92, "dipole_D": 3.59, "next_configuration_eV": 0.38, "starts_tried": 19}, {"distance_Å": 1.0, "screening": 0.0148, "electrons": "24 σ, 20 π, 5 δ", "spin": 1, "S²": 0.78, "highest_filled_level_eV": -2.41, "dipole_D": 3.49, "next_configuration_eV": 0.02, "starts_tried": 18}, {"distance_Å": 1.1, "screening": 0.0116, "electrons": "24 σ, 21 π, 4 δ", "spin": 1, "S²": 0.85, "highest_filled_level_eV": -2.58, "dipole_D": 5.35, "next_configuration_eV": 0.32, "starts_tried": 19}, {"distance_Å": 1.2, "screening": 0.00906, "electrons": "24 σ, 21 π, 4 δ", "spin": 1, "S²": 0.82, "highest_filled_level_eV": -2.42, "dipole_D": 5.68, "next_configuration_eV": 0.46, "starts_tried": 14}, {"distance_Å": 1.3, "screening": 0.00703, "electrons": "24 σ, 21 π, 4 δ", "spin": 1, "S²": 0.81, "highest_filled_level_eV": -2.35, "dipole_D": 5.9, "next_configuration_eV": 0.41, "starts_tried": 14}, {"distance_Å": 1.4, "screening": 0.00544, "electrons": "24 σ, 21 π, 4 δ", "spin": 1, "S²": 0.8, "highest_filled_level_eV": -2.33, "dipole_D": 6.06, "next_configuration_eV": 0.41, "starts_tried": 14}, {"distance_Å": 1.5, "screening": 0.00422, "electrons": "24 σ, 21 π, 4 δ", "spin": 1, "S²": 0.79, "highest_filled_level_eV": -2.35, "dipole_D": 6.19, "next_configuration_eV": 0.43, "starts_tried": 14}, {"distance_Å": 1.6, "screening": 0.00331, "electrons": "24 σ, 21 π, 4 δ", "spin": 1, "S²": 0.79, "highest_filled_level_eV": -2.37, "dipole_D": 6.34, "next_configuration_eV": 0.45, "starts_tried": 14}, {"distance_Å": 1.8, "screening": 0.00212, "electrons": "24 σ, 21 π, 4 δ", "spin": 1, "S²": 0.79, "highest_filled_level_eV": -2.38, "dipole_D": 6.62, "next_configuration_eV": 0.44, "starts_tried": 14}, {"distance_Å": 2.0, "screening": 0.00145, "electrons": "24 σ, 21 π, 4 δ", "spin": 1, "S²": 0.79, "highest_filled_level_eV": -2.31, "dipole_D": 6.83, "next_configuration_eV": 0.39, "starts_tried": 14}, {"distance_Å": 2.2, "screening": 0.00103, "electrons": "24 σ, 21 π, 4 δ", "spin": 1, "S²": 0.78, "highest_filled_level_eV": -2.2, "dipole_D": 6.95, "next_configuration_eV": 0.29, "starts_tried": 14}, {"distance_Å": 2.4, "screening": 0.00074, "electrons": "24 σ, 21 π, 4 δ", "spin": 1, "S²": 0.78, "highest_filled_level_eV": -2.08, "dipole_D": 7.02, "next_configuration_eV": 0.18, "starts_tried": 14}, {"distance_Å": 2.6, "screening": 0.000537, "electrons": "24 σ, 21 π, 4 δ", "spin": 1, "S²": 0.78, "highest_filled_level_eV": -1.97, "dipole_D": 7.13, "next_configuration_eV": 0.04, "starts_tried": 14}, {"distance_Å": 2.8, "screening": 0.000349, "electrons": "25 σ, 20 π, 4 δ", "spin": 1, "S²": 0.77, "highest_filled_level_eV": -2.41, "dipole_D": 0.81, "next_configuration_eV": 0.11, "starts_tried": 15}, {"distance_Å": 3.0, "screening": 0.00019, "electrons": "25 σ, 20 π, 4 δ", "spin": 1, "S²": 0.77, "highest_filled_level_eV": -2.42, "dipole_D": 1.36, "next_configuration_eV": 0.25, "starts_tried": 15}, {"distance_Å": 3.25, "screening": 4.94e-05, "electrons": "25 σ, 20 π, 4 δ", "spin": 1, "S²": 0.77, "highest_filled_level_eV": -2.44, "dipole_D": 1.9, "next_configuration_eV": 0.42, "starts_tried": 11}, {"distance_Å": 3.5, "screening": -3.91e-05, "electrons": "25 σ, 20 π, 4 δ", "spin": 1, "S²": 0.77, "highest_filled_level_eV": -2.47, "dipole_D": 2.27, "next_configuration_eV": 0.57, "starts_tried": 11}]}, "convergence_with_the_basis": [{"distance_Å": 0.3, "r²SCAN_eV": {"double_zeta": 3492.6, "triple_zeta": 3462.8, "quadruple_zeta": 3460.8}, "triple_over_quadruple_in_%": 0.1}, {"distance_Å": 0.7, "r²SCAN_eV": {"double_zeta": 322.8, "triple_zeta": 321.1, "quadruple_zeta": 320.8}, "triple_over_quadruple_in_%": 0.1}, {"distance_Å": 1.3, "r²SCAN_eV": {"double_zeta": 34.74, "triple_zeta": 34.59, "quadruple_zeta": 34.54}, "triple_over_quadruple_in_%": 0.1}, {"distance_Å": 2.2, "r²SCAN_eV": {"double_zeta": 3.006, "triple_zeta": 2.983, "quadruple_zeta": 2.97}, "triple_over_quadruple_in_%": 0.5}], "against_VASP": {"about": "How close VASP's PAW files can come. These are other runs than those above: r²SCAN without spin and with Fermi smearing of 0.3 eV, for the pair and its atoms, so that both codes treat spin and occupations alike. The values are free energies. VASP had its PBE-made files, a cubic box of 11 Å and the stated cutoff. Its error is against PySCF with all electrons, and includes those of its frozen cores, its overlapping spheres, its cutoff and its box, and that of PySCF's basis. The box's reached 3.5% in tests with Cs, at 3 eV. VASP's error is given as a percentage only where the all-electron repulsion is over 3 eV. A null is a run that didn't converge or finish, as VASP's may not where its spheres overlap far.", "values": [{"distance_Å": 0.8, "all_electrons_eV": 201.8, "VASP_eV": {"Mg and Rb_pv at 400 eV": 71.72, "Mg_pv and Rb_sv at 500 eV": 225.7, "Mg_sv_GW and Rb_sv_GW at 900 eV": 225.9}, "error_in_%": {"Mg and Rb_pv at 400 eV": -64.5, "Mg_pv and Rb_sv at 500 eV": 11.8, "Mg_sv_GW and Rb_sv_GW at 900 eV": 11.9}}, {"distance_Å": 0.9, "all_electrons_eV": 134.9, "VASP_eV": {"Mg and Rb_pv at 400 eV": 53.61, "Mg_pv and Rb_sv at 500 eV": 161.9, "Mg_sv_GW and Rb_sv_GW at 900 eV": 157.2}, "error_in_%": {"Mg and Rb_pv at 400 eV": -60.2, "Mg_pv and Rb_sv at 500 eV": 20.0, "Mg_sv_GW and Rb_sv_GW at 900 eV": 16.6}}, {"distance_Å": 1.0, "all_electrons_eV": 94.19, "VASP_eV": {"Mg and Rb_pv at 400 eV": 40.96, "Mg_pv and Rb_sv at 500 eV": 117.8, "Mg_sv_GW and Rb_sv_GW at 900 eV": 106.4}, "error_in_%": {"Mg and Rb_pv at 400 eV": -56.5, "Mg_pv and Rb_sv at 500 eV": 25.1, "Mg_sv_GW and Rb_sv_GW at 900 eV": 12.9}}, {"distance_Å": 1.1, "all_electrons_eV": 67.18, "VASP_eV": {"Mg and Rb_pv at 400 eV": 31.91, "Mg_pv and Rb_sv at 500 eV": 83.22, "Mg_sv_GW and Rb_sv_GW at 900 eV": 71.64}, "error_in_%": {"Mg and Rb_pv at 400 eV": -52.5, "Mg_pv and Rb_sv at 500 eV": 23.9, "Mg_sv_GW and Rb_sv_GW at 900 eV": 6.6}}, {"distance_Å": 1.2, "all_electrons_eV": 48.09, "VASP_eV": {"Mg and Rb_pv at 400 eV": 25.24, "Mg_pv and Rb_sv at 500 eV": 56.98, "Mg_sv_GW and Rb_sv_GW at 900 eV": 48.91}, "error_in_%": {"Mg and Rb_pv at 400 eV": -47.5, "Mg_pv and Rb_sv at 500 eV": 18.5, "Mg_sv_GW and Rb_sv_GW at 900 eV": 1.7}}, {"distance_Å": 1.3, "all_electrons_eV": 34.38, "VASP_eV": {"Mg and Rb_pv at 400 eV": 20.15, "Mg_pv and Rb_sv at 500 eV": 38.62, "Mg_sv_GW and Rb_sv_GW at 900 eV": 34.1}, "error_in_%": {"Mg and Rb_pv at 400 eV": -41.4, "Mg_pv and Rb_sv at 500 eV": 12.3, "Mg_sv_GW and Rb_sv_GW at 900 eV": -0.8}}, {"distance_Å": 1.4, "all_electrons_eV": 24.63, "VASP_eV": {"Mg and Rb_pv at 400 eV": 16.18, "Mg_pv and Rb_sv at 500 eV": 26.46, "Mg_sv_GW and Rb_sv_GW at 900 eV": 24.33}, "error_in_%": {"Mg and Rb_pv at 400 eV": -34.3, "Mg_pv and Rb_sv at 500 eV": 7.4, "Mg_sv_GW and Rb_sv_GW at 900 eV": -1.2}}, {"distance_Å": 1.5, "all_electrons_eV": 17.78, "VASP_eV": {"Mg and Rb_pv at 400 eV": 13.02, "Mg_pv and Rb_sv at 500 eV": 18.59, "Mg_sv_GW and Rb_sv_GW at 900 eV": 17.7}, "error_in_%": {"Mg and Rb_pv at 400 eV": -26.8, "Mg_pv and Rb_sv at 500 eV": 4.5, "Mg_sv_GW and Rb_sv_GW at 900 eV": -0.5}}, {"distance_Å": 1.6, "all_electrons_eV": 13.01, "VASP_eV": {"Mg and Rb_pv at 400 eV": 10.49, "Mg_pv and Rb_sv at 500 eV": 13.43, "Mg_sv_GW and Rb_sv_GW at 900 eV": 13.08}, "error_in_%": {"Mg and Rb_pv at 400 eV": -19.4, "Mg_pv and Rb_sv at 500 eV": 3.2, "Mg_sv_GW and Rb_sv_GW at 900 eV": 0.5}}, {"distance_Å": 1.8, "all_electrons_eV": 7.33, "VASP_eV": {"Mg and Rb_pv at 400 eV": 6.791, "Mg_pv and Rb_sv at 500 eV": 7.52, "Mg_sv_GW and Rb_sv_GW at 900 eV": 7.436}, "error_in_%": {"Mg and Rb_pv at 400 eV": -7.3, "Mg_pv and Rb_sv at 500 eV": 2.6, "Mg_sv_GW and Rb_sv_GW at 900 eV": 1.5}}, {"distance_Å": 2.0, "all_electrons_eV": 4.402, "VASP_eV": {"Mg and Rb_pv at 400 eV": 4.386, "Mg_pv and Rb_sv at 500 eV": 4.525, "Mg_sv_GW and Rb_sv_GW at 900 eV": 4.49}, "error_in_%": {"Mg and Rb_pv at 400 eV": -0.4, "Mg_pv and Rb_sv at 500 eV": 2.8, "Mg_sv_GW and Rb_sv_GW at 900 eV": 2.0}}]}, "run_times": ["a free atom's levels in PySCF, in r²SCAN and then Hartree–Fock, to choose its frozen core, 2 runs (1 atoms): 2 to 5 s each on 16 vCPUs (AMD EPYC).", "all-electron runs of a free atom in PySCF: a search of its configurations in r²SCAN, and then LDA, PBE0, ωB97M-V, Hartree–Fock, MP2 and CCSD(T), 2 runs (1 atoms): 10 to 39 s each on 16 vCPUs (AMD EPYC).", "all-electron runs of the pair at each distance in PySCF: a search of its configurations in r²SCAN, and then LDA, PBE0, ωB97M-V, Hartree–Fock, MP2 and CCSD(T) (2 atoms): 2,047 s on 32 vCPUs (AMD EPYC).", "a search of the pair's configurations, in all-electron Hartree–Fock in PySCF (2 atoms): 726 s on 16 vCPUs (AMD EPYC).", "all-electron r²SCAN single points without spin in PySCF, of the pair and its atoms (2 atoms): 76 s on 16 vCPUs (Intel Xeon)."]}